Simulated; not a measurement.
{"formula": "Sr2AgIn12", "space_group": "P4/nbm", "property": "Bader charges", "method": {"name": "r²SCAN, with Bader's analysis of the density", "program": "our DFT code", "known_error": "In our tests on over 100 crystals, our DFT code's and VASP's mean charges of an element differed by 0.01 e in the median, and by about 0.3 e at most, in perchlorates, where our DFT code's match a calculation with all the electrons."}, "notes": ["Sites are numbered by element in the order of the structure's list, and are given only where an element's atoms differ by 0.05 e or more.", "A Bader charge is not an oxidation state: in a salt it's usually smaller, and in an alloy it also counts how the atoms share the space.", "Our own script averages the atoms' charges, and gives any maximum of the density on a bond between two like atoms of a non-metal or metalloid to those atoms.", "Electrons between the atoms, as in an electride, count as an atom's unless the density has a maximum there."], "structure": {"origin_choice": 2, "cell": {"a": 6.862, "c": 17.606}, "sites": [["Sr", "4h", 0.75, 0.25, 0.2481], ["Ag", "2c", 0.75, 0.25, 0], ["In", "4g", 0.25, 0.25, 0.1834], ["In", "4g", 0.25, 0.25, 0.3428], ["In", "8m", 0, 1, 0.0871], ["In", "8m", 0.0809, 0.9191, 0.57]], "relaxed_in": "r²SCAN", "starting_structure": "a calculated one from the Alexandria database"}, "values": {"mean_charges_e": {"Sr": 1.39, "Ag": -0.57, "In": -0.18}, "charges_of_unlike_sites_e": {"In1": -0.55, "In2": -0.39, "In3": 0.02, "In4": -0.09}, "mean_basin_volumes_Å3": {"Sr": 22.3, "Ag": 22.3, "In": 29.0}}, "ground_state": {"method": "r²SCAN", "program": "our DFT code", "energy_above_hull_meV_per_atom": 0, "magnetic_order": "none"}, "run_times": {"this_property": ["Our DFT code, r²SCAN single point with Bader charges (30 atoms, 100 k-points): 24 s on 16 vCPUs (Intel Xeon)."]}}